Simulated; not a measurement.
{"formula": "BiF3", "space_group": "P-3c1", "property": "band gap", "method": {"name": "HSE06, without phonons or spin–orbit coupling, but for the values that name the coupling", "program": "dft", "known_error": "In our tests on 56 compounds of Tl, Pb or Bi, HSE06 without spin–orbit coupling missed the measured gap by 0.5 eV on average, and was usually too wide."}, "notes": ["HSE06's band edges were sought on its k-mesh, at points where the ground state's bands lie at or near their edges, and where its own levels pointed to a narrower gap. So a place that symmetry doesn't fix is usually taken from those bands, and is only rough.", "The change that spin–orbit coupling makes to the gap is from HSE06 made self-consistent with it.", "In our tests on 16 gaps under 4 eV, HSE06 with the coupling was 0.2 eV narrower than measured on average, and it can be 1 eV narrower in an ionic crystal.", "Coordinates of k are in the reciprocal axes of the conventional cell."], "caution": "The crystal's structure or ground state is in some doubt; see the notes after the results.", "structure": {"cell": {"a": 7.042, "c": 7.173}, "sites": [["Bi", "6f", 0.3456, 0, 0.25], ["F", "2a", 0, 0, 0.25], ["F", "4d", "1/3", "2/3", 0.1811], ["F", "12g", 0.0644, 0.3749, 0.9203]], "relaxed_in": "r²SCAN", "starting_structure": "a calculated one from the Materials Cloud three-dimensional crystals database, as copied in the data set Massive Atomic Diversity"}, "values": {"band_gap_eV": 6.86, "gap_type": "indirect", "valence_top_at": "near k = (0.48, 0, 0.43)", "conduction_bottom_at": "near k = (0.33, 0.33, 0.2)", "least_direct_gap_eV": 6.91, "least_direct_gap_at": "near k = (0.48, 0, 0.43)", "band_gap_with_spin_orbit_eV": 5.71, "least_direct_gap_with_spin_orbit_eV": 5.82}, "ground_state": {"method": "r²SCAN", "program": "dft", "energy_above_hull_meV_per_atom": 11, "band_gap_eV": 5.93, "band_gap_with_spin_orbit_eV": 4.8, "magnetic_order": "none"}, "notes_on_the_results": {"notes": ["The remaining notes are on the crystal's structure and ground state.", "The crystal lies 11 meV per atom above another structure of this formula, in space group Pnma."]}, "run_times": {"this_property": ["HSE06 single point with band energies, 2 runs (24 atoms, 18 k-points): 25 s (bands at 2 k-points) and 28 s (bands at 6 k-points) on 16 vCPUs (AMD EPYC).", "HSE06+SOC single point with band energies (24 atoms, 18 k-points, bands at 2 k-points): 96 s on 32 vCPUs (AMD EPYC).", "Together these used 65 vCPU-minutes."]}}